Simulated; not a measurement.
{"formula": "Y8Ge3SbTe4", "space_group": "R-3m", "property": "electric field gradients and quadrupole couplings", "method": {"name": "r²SCAN+rVV10", "program": "dft", "known_error": "In our tests on 74 crystals, 83 quadrupole couplings of various elements lay typically 10% from the measured ones, and within 25% four times in five, though small ones can be far off."}, "notes": ["The gradients are for atoms at rest. Vzz is the tensor's principal value of largest size. A coupling is the size of eQVzz/h, for the isotope's tabulated quadrupole moment Q (Stone, IAEA, INDC(NDS)-0833, 2021). A site's number counts its element's sites in the structure's order.", "Spin–orbit coupling is left out, which can move the gradients at and beside Sb and Te. In our tests it moved some heavy elements' by next to nothing, and Bi's in Bi₂Se₃ by over half."], "caution": "Some of these results are doubtful; see the notes after them.", "structure": {"cell": {"a": 8.54, "c": 21.232}, "sites": [["Y", "6c", 0, 0, 0.2399], ["Y", "18h", 0.1608, 0.8392, 0.0921], ["Ge", "9d", 0.5, 0, 0.5], ["Sb", "3b", 0, 0, 0.5], ["Te", "3a", 0, 0, 0], ["Te", "9e", 0.5, 0, 0]], "relaxed_in": "r²SCAN+rVV10", "starting_structure": "a calculated one from the Alexandria database"}, "values": {"sites": {"Y1": {"Vzz_1e21_V_per_m2": 0.54, "asymmetry": 0.0}, "Y2": {"Vzz_1e21_V_per_m2": 1.02, "asymmetry": 0.78}, "Ge": {"Vzz_1e21_V_per_m2": 0.98, "asymmetry": 0.37, "isotope": "73Ge", "quadrupole_coupling_size_MHz": 4.64, "highest_NQR_line_MHz": 0.765}, "Sb": {"Vzz_1e21_V_per_m2": 1.51, "asymmetry": 0.0, "Vzz_axis": "along c", "isotope": "121Sb", "quadrupole_coupling_size_MHz": 19.8, "highest_NQR_line_MHz": 5.93}, "Te1": {"Vzz_1e21_V_per_m2": 0.75, "asymmetry": 0.0}, "Te2": {"Vzz_1e21_V_per_m2": -2.1, "asymmetry": 0.64}}}, "ground_state": {"method": "r²SCAN+rVV10", "program": "dft", "energy_above_hull_meV_per_atom": 0, "magnetic_order": "none"}, "notes_on_the_results": {"notes": ["By Löwdin's projections, Sb's p orbital along the axis of Vzz holds 1.35 electrons, and the two across it 1.32 each on average. These counts move charge from anions to cations, so they compare only between sites with like neighbours, and to about 0.03 electron. In our tests an imbalance of under 0.2 electron followed the gradient poorly.", "At Y1, Y2, Ge, Te1 and Te2, a coarser mesh of k-points may change the gradient by up to a quarter, or by 0.04 × 10²¹ V/m² where it is small."]}, "run_times": {"this_property": ["r²SCAN+rVV10 single point with electric field gradients, 2 runs (16 atoms): 15 s (6×6×6 k-mesh) and 19 s (432 k-points) on 16 vCPUs (AMD EPYC).", "r²SCAN+rVV10 single point (16 atoms, 8×8×8 k-mesh): 36 s on 16 vCPUs (AMD EPYC).", "Together these used 19 vCPU-minutes."]}}